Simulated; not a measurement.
{"formula": "BaCuSn2S4", "space_group": "Cmcm", "property": "optical response and colour of a metal", "method": {"name": "r²SCAN", "program": "dft", "known_error": "In our tests on 21 metals, its reflectance near 633 nm missed the measured one by 4 percentage points in the median, but by 19 to 28 in copper, TiN and AuAl₂, and in an earlier test by 38 in VN."}, "notes": ["The spectrum is that of independent particles, without local fields or spin–orbit coupling. The free electrons' damping isn't calculated, but taken as 0.1 eV. The transitions between bands are smeared by 0.1 eV, and their lifetimes, which would smooth peaks and dips, are left out.", "A reflectance is a flat surface's at normal incidence, and the colour is that of its mirror reflection in daylight. They and ε are means over polarisations. The film is free-standing and has that mean ε, and the sunlight is AM1.5G. The sphere is far smaller than the wavelength, and a value for a range is a mean over photon energy.", "The lowest plasmon is taken as the first energy at which ε₁ rises through zero with an ε₂ under 2, or under 5 if that zero is sharp. The strongest peak of energy loss can lie far higher. Over 8 eV ε₁ often grazes zero, so the plasmon can be many eV wide, and another zero could have counted. Its energy hasn't been tested against measurement."], "structure": {"cell": {"a": 4.085, "b": 13.217, "c": 13.965}, "sites": [["Ba", "4c", 0, 0.1059, 0.25], ["Cu", "4c", 0, 0.8383, 0.25], ["Sn", "8f", 0, 0.3675, 0.0546], ["S", "4a", 0, 0, 0], ["S", "4c", 0, 0.4208, 0.25], ["S", "8f", 0, 0.2695, 0.6164]], "relaxed_in": "r²SCAN", "starting_structure": "a calculated one from the Alexandria database"}, "values": {"unscreened_plasma_energy_of_free_electrons_eV": 2.3, "least_unscreened_plasma_energy_over_polarisations_eV": 1.84, "polarisation_of_plasmon_and_onset": "along c", "lowest_plasmon_eV": 13.93, "interband_onset_eV": 0.41, "reflectance_percent": {"450 nm": 39, "550 nm": 30, "633 nm": 26, "650 nm": 26}, "permittivity_at_633_nm": {"ε1": 8.8, "ε2": 2.9}, "interband_ε2": {"0.5 eV": 7.8, "0.75 eV": 8.4, "1 eV": 5.0, "1.25 eV": 5.0, "1.5 eV": 3.4, "2 eV": 2.8, "3 eV": 11, "5 eV": 8.4}, "colour_CIELAB": {"L*": 62, "a*": -1, "b*": -11, "C*": 11}, "sunlight_absorbed_by_an_opaque_piece_percent": 69, "daylight_through_a_10_nm_film_percent": 59, "width_of_hyperbolic_range_eV": 0.0, "absorption_of_a_small_sphere_in_water_um2_per_um3": {"400 to 700 nm": 5.6, "700 to 1350 nm": 5.9}, "mean_interband_ε2_from_800_to_2500_nm": 5.9}, "ground_state": {"method": "r²SCAN", "program": "dft", "energy_above_hull_meV_per_atom": 76, "magnetic_order": "none"}, "notes_on_the_results": {"notes": ["The free electrons' plasma energy is 2.30 eV (2.0 along a, 1.8 along b and 2.9 along c). The plasmon is given for light polarised along c, where the crystal conducts best. That polarisation's ε₁ first rises through zero at 0.97 eV, but with an ε₂ of 7.3 that is too damped to count as a plasmon. The lowest zero that is sharp, or has little loss, is the plasmon at 13.93 eV.", "Up to 8 eV, the mean ε₂ of the transitions between bands has a local peak of 15 at 3.3 eV. For light polarised along c, the ε₂ of the transitions between bands first reaches 1 at 0.41 eV. A clear window, in which it stays under 1 just above the plasmon, is looked for only where the plasmon lies under 5 eV.", "At 633 nm, depending on the polarisation, it reflects 30% along a, 26% along b and 22% along c, a contrast of 8 points.", "Between 0.5 and 5 eV, a small sphere of it in water absorbs with its most prominent peak at 0.93 eV, where its cross-section for each volume is 8.5 μm² per μm³ and ε is 0.94 + 5.2i for the polarisation that absorbs most. By 5 eV that cross-section has risen further, to 45. The sphere's plasmon needs ε₁ near −3.5 and a small ε₂.", "From 0.55 eV to 0.97 eV, ε₁ is negative for one polarisation and positive for another, and that is the widest of several such stretches. But to count as hyperbolic it has to be larger in size than ε₂ in both, and no such range is 0.05 eV wide. Within that stretch it comes nearest at 0.61 eV, where ε is −2.4 + 14i along a, 2.3 + 6.8i along b and −3.3 + 11i along c."]}, "run_times": {"this_property": ["r²SCAN single point with independent-particle optics (16 atoms, 192 k-points, 197 bands, k·p interpolation between the k-points): 70 s on 16 vCPUs (AMD EPYC)."]}}